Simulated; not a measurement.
{"formula": "Sr2Pt3InSn4", "space_group": "P-4m2", "property": "plasma frequency and Fermi velocity", "method": {"name": "r²SCAN", "program": "The DFT code and BoltzTraP2 26.3.1", "known_error": "In our tests on 28 metals, its plasma frequencies missed the measured ones by 13% in the median and were mostly too high, most of all in the magnets Fe and FeSn, at 1.7 and 2.6 times the measured."}, "notes": ["BoltzTraP2 interpolated the bands from 225 irreducible k-points. The sums over the Fermi surface are at 300 K, without spin–orbit coupling. The plasma frequency is Drude's, unscreened. All electrons are taken to have one mean free path λ, which isn't calculated. Correlations that make electrons heavier are left out."], "structure": {"cell": {"a": 4.608, "c": 11.338}, "sites": [["Sr", "2g", 0, 0.5, 0.2542], ["Pt", "1a", 0, 0, 0], ["Pt", "2g", 0, 0.5, 0.6221], ["In", "1b", 0.5, 0.5, 0], ["Sn", "1c", 0.5, 0.5, 0.5], ["Sn", "1d", 0, 0, 0.5], ["Sn", "2g", 0, 0.5, 0.8544]], "relaxed_in": "r²SCAN", "starting_structure": "a calculated one from the Alexandria database"}, "values": {"plasma_frequency_eV": 4.77, "rms_fermi_velocity_1e5_m_per_s": 7.48, "resistivity_times_mean_free_path_1e-16_ohm_m2": 16.6, "lowest_plasma_frequency_eV": 3.77, "highest_plasma_frequency_eV": 5.2, "resistivity_times_mean_free_path_along_best_axis_1e-16_ohm_m2": 14.1, "resistivity_times_mean_free_path_along_worst_axis_1e-16_ohm_m2": 25.8}, "ground_state": {"method": "r²SCAN", "program": "dft", "energy_above_hull_meV_per_atom": 46, "magnetic_order": "none"}, "notes_on_the_results": {"notes": ["The plasma frequency is 5.20 eV in the ab plane and 3.77 along c, with a root mean square of 4.77. On their own k-mesh, these sums have 0.37 states per eV and atom at the Fermi level.", "The resistivity times λ is 14.1 × 10⁻¹⁶ Ω m² in the ab plane and 25.8 along c, with a harmonic mean of 16.6."]}, "run_times": {"this_property": ["r²SCAN single point with band energies (10 atoms, 196 k-points, bands at 40 k-points): 41 s on 4 vCPUs (AMD EPYC).", "r²SCAN single point with band energies, 4 runs (10 atoms, 196 k-points): from 15 s (bands at 92 k-points) to 40 s (bands at 320 k-points) on 16 vCPUs (AMD EPYC), summing to 1.9 min.", "BoltzTraP2, band interpolation and Boltzmann transport, 3 runs (10 atoms, 6 bands): from 5 s (40 irreducible k-points) to 6 s (225 irreducible k-points) on 4 vCPUs (Intel Xeon), summing to 17 s.", "Together these used 34 vCPU-minutes."]}}